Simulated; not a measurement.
{"formula": "CoTiRuO6", "space_group": "P-31c", "property": "electric field gradients and quadrupole couplings", "method": {"name": "r²SCAN+U (U = 2.3 eV on Co and 1.4 eV on Ti)", "program": "dft", "known_error": "In our tests on 74 crystals, none a known magnet or with a U, 83 quadrupole couplings lay typically 10% from the measured ones, but small ones can be far off, and in four salts with nearly degenerate d orbitals Fe's Mössbauer splittings were mostly 1.6 to 3 times too large."}, "notes": ["The gradients are for atoms at rest. Vzz is the tensor's principal value of largest size. A coupling is the size of eQVzz/h, for the isotope's tabulated quadrupole moment Q (Stone, IAEA, INDC(NDS)-0833, 2021).", "The gradients are those of the magnetic state, whose order, uneven filling of the orbitals or slight distortion can give a site a gradient or an asymmetry that the structure's symmetry forbids. Where it makes a site's atoms differ, the largest is given. An NQR line leaves out the hyperfine field of that order, which would split it.", "The remaining notes are on the crystal's structure and ground state.", "r²SCAN+U can choose the wrong magnetic order, or give one to a crystal that really has none."], "caution": "Some of these results are doubtful; see the notes after them.", "values": {"sites": {"Co": {"Vzz_1e21_V_per_m2": 9.31, "asymmetry": 0.0, "Vzz_axis": "along c", "isotope": "59Co", "quadrupole_coupling_size_MHz": 94.5, "highest_NQR_line_MHz": 20.3}, "Ti": {"Vzz_1e21_V_per_m2": 0.93, "asymmetry": 0.0, "isotope": "49Ti", "quadrupole_coupling_size_MHz": 5.54, "highest_NQR_line_MHz": 1.19}, "Ru": {"Vzz_1e21_V_per_m2": 4.88, "asymmetry": 0.0, "isotope": "101Ru", "quadrupole_coupling_size_MHz": 54.3, "highest_NQR_line_MHz": 16.3}, "O": {"Vzz_1e21_V_per_m2": 4.55, "asymmetry": 0.17, "isotope": "17O", "quadrupole_coupling_size_MHz": 2.82, "highest_NQR_line_MHz": 0.841}}}, "structure": {"cell": {"a": 4.99, "c": 8.684}, "sites": [["Co", "2b", 0, 0, 0], ["Ti", "2c", "1/3", "2/3", 0.25], ["Ru", "2d", "2/3", "1/3", 0.25], ["O", "12i", 0.0043, 0.3495, 0.6294]], "relaxed_in": "r²SCAN+U (U = 2.3 eV on Co and 1.4 eV on Ti)", "starting_structure": "a calculated one from the Alexandria database"}, "ground_state": {"method": "r²SCAN+U", "program": "dft", "energy_above_hull_meV_per_atom": 95, "magnetic_order": "ferrimagnetic"}, "notes_on_the_results": {"notes": ["By Löwdin's projections, Co's d orbitals hold 7.12 electrons, and dxy + dx²−y² − (dxz + dyz)/2 − dz² is +0.31, with z along the axis of Vzz. These counts move charge from anions to cations, so they compare only between sites with like neighbours, and to about 0.03 electron. A positive imbalance makes Vzz more positive, but uneven p orbitals, which aren't counted, often outweigh it.", "At Ti, Ru and O, a coarser mesh of k-points may change the gradient by up to a quarter, or by 0.04 × 10²¹ V/m² where it is small.", "The remaining notes are on the crystal's structure and ground state.", "The Co and Ru ions lie on a symmetry axis and, by a rough count from the net moment, may have their d level partly filled, and no run started from a Jahn–Teller distortion that alternates from ion to ion. So r²SCAN+U could have missed a gap that needs such a distortion, or an order of the orbitals or charges.", "The electrons with a U may settle in several states, and this is the lowest that a search found in this cell.", "The crystal comes out as a metal with its U, which suits insulators: a U favours moments, and an order of charges or orbitals that would open a gap can be missed.", "The ground state leaves out spin–orbit coupling, which is strong on Ru, and can change or remove the moments, and with them the order and any gap."]}, "run_times": {"this_property": ["r²SCAN+U single point with electric field gradients, 2 runs (18 atoms, spin-polarised): 28 s (600 k-points) and 87 s (1,296 k-points) on 16 vCPUs (Intel Xeon).", "r²SCAN+U single point (18 atoms, 600 k-points, spin-polarised): 52 s on 16 vCPUs (Intel Xeon).", "Together these used 45 vCPU-minutes."]}}